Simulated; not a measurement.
{"formula": "Ni2RuPt", "space_group": "P4/mmm", "property": "Bader charges", "method": {"name": "r²SCAN, with Bader's analysis of the density", "program": "our DFT code", "known_error": "In our tests on over 100 crystals, our DFT code's and VASP's mean charges of an element differed by 0.01 e in the median, and by about 0.3 e at most, in perchlorates, where our DFT code's match a calculation with all the electrons."}, "notes": ["A Bader charge is not an oxidation state: in a salt it's usually smaller, and in an alloy it also counts how the atoms share the space.", "Our own script averages the atoms' charges, and gives any maximum of the density on a bond between two like atoms of a non-metal or metalloid to those atoms.", "Electrons between the atoms, as in an electride, count as an atom's unless the density has a maximum there.", "The values leave out spin–orbit coupling."], "structure": {"cell": {"a": 2.644, "c": 7.138}, "sites": [["Ni", "2g", 0, 0, 0.2407], ["Ru", "1c", 0.5, 0.5, 0], ["Pt", "1d", 0.5, 0.5, 0.5]], "relaxed_in": "r²SCAN", "starting_structure": "a calculated one from the Alexandria database"}, "values": {"mean_charges_e": {"Ni": 0.2, "Ru": 0.0, "Pt": -0.4}, "mean_basin_volumes_Å3": {"Ni": 10.0, "Ru": 13.9, "Pt": 15.9}}, "ground_state": {"method": "r²SCAN", "program": "our DFT code", "energy_above_hull_meV_per_atom": 105, "magnetic_order": "none"}, "run_times": {"this_property": ["Our DFT code, r²SCAN single point with Bader charges (4 atoms, 4,332 k-points): 34 s on 4 vCPUs (Intel Xeon)."]}}